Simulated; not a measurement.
{"formula": "Sr2Mg5Ag4", "space_group": "Immm", "property": "optical response and colour of a metal", "method": {"name": "r²SCAN", "program": "dft", "known_error": "In our tests on 21 metals, its reflectance near 633 nm missed the measured one by 4 percentage points in the median, but by 19 to 28 in copper, TiN and AuAl₂, and in an earlier test by 38 in VN."}, "notes": ["The spectrum is that of independent particles, without local fields or spin–orbit coupling. The free electrons' damping isn't calculated, but taken as 0.1 eV. The transitions between bands are smeared by 0.1 eV, and their lifetimes, which would smooth peaks and dips, are left out.", "A reflectance is a flat surface's at normal incidence, and the colour is that of its mirror reflection in daylight. They and ε are means over polarisations. The film is free-standing and has that mean ε, and the sunlight is AM1.5G. The sphere is far smaller than the wavelength, and a value for a range is a mean over photon energy.", "r²SCAN puts the filled d bands of Ag too high, so any transitions from them begin too low, in a true metal by some tenths of an eV.", "The lowest plasmon is taken as the first energy at which ε₁ rises through zero with an ε₂ under 2, or under 5 if that zero is sharp. The strongest peak of energy loss can lie far higher. Over 8 eV ε₁ often grazes zero, so the plasmon can be many eV wide, and another zero could have counted. Its energy hasn't been tested against measurement."], "structure": {"cell": {"a": 6.021, "b": 9.182, "c": 9.644}, "sites": [["Sr", "4i", 0, 0, 0.213], ["Mg", "2b", 0, 0.5, 0.5], ["Mg", "8n", 0.2486, 0.3075, 0], ["Ag", "8l", 0, 0.3385, 0.257]], "relaxed_in": "r²SCAN", "starting_structure": "a calculated one from the Alexandria database"}, "values": {"unscreened_plasma_energy_of_free_electrons_eV": 4.86, "least_unscreened_plasma_energy_over_polarisations_eV": 4.04, "polarisation_of_plasmon_and_onset": "along c", "lowest_plasmon_eV": 9.34, "interband_onset_eV": null, "reflectance_percent": {"450 nm": 73, "550 nm": 78, "633 nm": 80, "650 nm": 81}, "permittivity_at_633_nm": {"ε1": -16, "ε2": 8.9}, "interband_ε2": {"0.5 eV": 114, "0.75 eV": 61, "1 eV": 34, "1.25 eV": 22, "1.5 eV": 15, "2 eV": 8.2, "3 eV": 3.5, "5 eV": 2.6}, "plasmonic_quality_−ε1/ε2_at_633_nm": 1.8, "colour_CIELAB": {"L*": 91, "a*": 0, "b*": 4, "C*": 4}, "sunlight_absorbed_by_an_opaque_piece_percent": 20, "daylight_through_a_10_nm_film_percent": 40, "width_of_hyperbolic_range_eV": 0.0, "absorption_of_a_small_sphere_in_water_um2_per_um3": {"400 to 700 nm": 26, "700 to 1350 nm": 2.7}, "mean_interband_ε2_from_800_to_2500_nm": 43}, "ground_state": {"method": "r²SCAN", "program": "dft", "energy_above_hull_meV_per_atom": 74, "magnetic_order": "none"}, "notes_on_the_results": {"notes": ["The free electrons' plasma energy is 4.86 eV (4.0 along a, 4.6 along b and 5.8 along c). The plasmon is given for light polarised along c, where the crystal conducts best. With the transitions between bands, the lowest plasmon lies at 9.34 eV, where that polarisation's ε₁ rises through zero and ε₂, with the free electrons' part, is 0.74.", "For light polarised along c, the ε₂ of the transitions between bands is already over 1 at 0.3 eV, the lowest energy that is looked at, so no onset is given. A clear window, in which it stays under 1 just above the plasmon, is looked for only where the plasmon lies under 5 eV.", "At 633 nm, depending on the polarisation, it reflects 78% along a, 77% along b and 86% along c, a contrast of 10 points by the unrounded values.", "Between 0.5 and 5 eV, a small sphere of it in water absorbs with its most prominent peak at 4.32 eV, where its cross-section for each volume is 146 μm² per μm³ and ε is −2.4 + 2.0i for the polarisation that absorbs most. The sphere's plasmon needs ε₁ near −3.5 and a small ε₂."]}, "run_times": {"this_property": ["r²SCAN single point with independent-particle optics (11 atoms, 256 k-points, 128-point k-mesh for the optics, 160 bands, k·p interpolation between the k-points): 2.8 min on 4 vCPUs (Intel Xeon)."]}}